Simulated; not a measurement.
{"formula": "MgMnSn", "space_group": "Pnma", "property": "Mössbauer parameters", "of": {"nucleus": "119Sn"}, "method": {"name": "r²SCAN", "program": "dft", "known_error": "In our tests its isomer shifts missed 27 measured ones by 0.12 mm/s on average, and its splittings were typically a quarter off, and too large for tin(II)."}, "notes": ["The parameters are for atoms at rest. Velocities are for the γ ray of 23.87 keV. The splitting has the sign of eQVzz, for the excited level's tabulated quadrupole moment Q of −132 mb (Stone, IAEA, INDC(NDS)-0833, 2021).", "The hyperfine field rests on the calculated magnetic order, leaves out its orbital and dipolar parts, and isn't given as a value. At Sb in Pd₂MnSb it was 15% too large (Phys. Rev. C 13, OSTI 7362589).", "The isomer shift is against CaSnO₃ or SnO₂, from the density at the nucleus by a straight line that is fitted to the measured shifts of 27 sites. How well it ranks similar crystals hasn't been tested.", "Spin–orbit coupling is left out, which can move the gradients at and beside Sn. In our tests it moved some heavy elements' by next to nothing, and Bi's in Bi₂Se₃ by over half.", "The gradients are those of the magnetic state, whose order, uneven filling of the orbitals or slight distortion can give a site a gradient or an asymmetry that the structure's symmetry forbids.", "Where the asymmetry is near 1, the signs and Vzz's axis say little.", "The remaining notes are on the crystal's structure and ground state.", "r²SCAN can give a metal moments that are too large, or that the real one lacks, and can choose the wrong order.", "r²SCAN's large moments on Mn made several metals' volumes over 5% too large in our tests."], "caution": "The crystal's structure or ground state is in some doubt; see the notes after the results.", "values": {"sites": {"Sn": {"isomer_shift_mm_per_s": 1.78, "quadrupole_splitting_mm_per_s": 0.68, "Vzz_1e21_V_per_m2": -7.28, "asymmetry": 0.91, "Vzz_axis": "towards a neighbouring Mn", "contact_hyperfine_field_T": null}}}, "structure": {"cell": {"a": 7.426, "b": 4.258, "c": 8.088}, "sites": [["Mg", "4c", -0.0369, 0.25, 0.1862], ["Mn", "4c", 0.3791, 0.25, 0.94], ["Sn", "4c", 0.2503, 0.25, 0.6216]], "relaxed_in": "r²SCAN", "starting_structure": "a guess, made by putting other elements into a known structure and scaling its cell"}, "ground_state": {"method": "r²SCAN", "program": "dft", "energy_above_hull_meV_per_atom": 49, "magnetic_order": "antiferromagnetic"}, "notes_on_the_results": {"notes": ["At Sn the calculation gives a contact hyperfine field of size 1.4 T.", "By Löwdin's projections, Sn's valence shell holds 1.65 s and 4.10 p electrons, of which the p orbital along the axis of Vzz holds 1.39 electrons, and the two across it 1.35 each on average. These counts move charge from anions to cations, so they compare only between sites with like neighbours, and to about 0.03 electron. In our tests an imbalance of under 0.2 electron followed the gradient poorly. In a few test crystals an s electron was worth about +3.6 mm/s of shift, and a p electron −0.4.", "The remaining notes are on the crystal's structure and ground state.", "The crystal lies 49 meV per atom above another structure of this formula, one built by analogy with a form of MgMnGe, in space group P4/nmm.", "In its magnetic order, a distortion strains the crystal by up to 1.0% and shifts atoms by up to 0.04 Å, which is averaged out in the structure that is given."]}, "run_times": {"this_property": ["r²SCAN single point with electric field gradients, 2 runs (24 atoms, spin-polarised): 57 s (360 k-points) and 66 s (192 k-points) on 16 vCPUs (AMD EPYC).", "r²SCAN single point (24 atoms, 192 k-points, spin-polarised): 2.2 min on 16 vCPUs (Intel Xeon).", "Together these used 67 vCPU-minutes."]}}